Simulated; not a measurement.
{"formula": "Ca2MnO4", "space_group": "Cmce", "property": "electric field gradients and quadrupole couplings", "method": {"name": "r²SCAN+U (U = 1.7 eV on Mn)", "program": "dft", "known_error": "In our tests on 74 crystals, none a known magnet or with a U, 83 quadrupole couplings lay typically 10% from the measured ones, but small ones can be far off, and in four salts with nearly degenerate d orbitals Fe's Mössbauer splittings were mostly 1.6 to 3 times too large."}, "notes": ["The gradients are for atoms at rest. Vzz is the tensor's principal value of largest size. A coupling is the size of eQVzz/h, for the isotope's tabulated quadrupole moment Q (Stone, IAEA, INDC(NDS)-0833, 2021). A site's number counts its element's sites in the structure's order.", "The gradients are those of the magnetic state, whose order, uneven filling of the orbitals or slight distortion can give a site a gradient or an asymmetry that the structure's symmetry forbids. Where it makes a site's atoms differ, the largest is given. An NQR line leaves out the hyperfine field of that order, which would split it.", "The remaining notes are on the crystal's structure and ground state.", "In our tests on oxides, the gap in r²SCAN with a U missed measured ones by 0.5 eV on average, and was about as often too wide as too narrow.", "r²SCAN+U can choose the wrong magnetic order, or give one to a crystal that really has none."], "caution": "Some of these results are doubtful; see the notes after them.", "values": {"sites": {"Ca": {"Vzz_1e21_V_per_m2": -3.19, "asymmetry": 0.98, "isotope": "43Ca", "quadrupole_coupling_size_MHz": 3.14, "highest_NQR_line_MHz": 0.604}, "Mn": {"Vzz_1e21_V_per_m2": -0.25, "asymmetry": 0.09, "Vzz_axis": "along a (towards a neighbouring O)", "isotope": "55Mn", "quadrupole_coupling_size_MHz": 1.97, "highest_NQR_line_MHz": 0.589}, "O1": {"Vzz_1e21_V_per_m2": 6.05, "asymmetry": 0.02, "isotope": "17O", "quadrupole_coupling_size_MHz": 3.75, "highest_NQR_line_MHz": 1.12}, "O2": {"Vzz_1e21_V_per_m2": 10.0, "asymmetry": 0.08, "isotope": "17O", "quadrupole_coupling_size_MHz": 6.22, "highest_NQR_line_MHz": 1.86}}}, "structure": {"cell": {"a": 12.067, "b": 5.169, "c": 5.169}, "sites": [["Ca", "8d", 0.3514, 0, 0], ["Mn", "4a", 0, 0, 0], ["O", "8d", 0.161, 0, 0], ["O", "8f", 0, 0.2053, 0.2947]], "relaxed_in": "r²SCAN+U (U = 1.7 eV on Mn)", "starting_structure": "a calculated one from the Alexandria database"}, "ground_state": {"method": "r²SCAN+U", "program": "dft", "energy_above_hull_meV_per_atom": 0, "magnetic_order": "antiferromagnetic"}, "notes_on_the_results": {"notes": ["By Löwdin's projections, Mn's d orbitals hold 5.00 electrons, and dxy + dx²−y² − (dxz + dyz)/2 − dz² is −0.07, with z along the axis of Vzz. These counts move charge from anions to cations, so they compare only between sites with like neighbours, and to about 0.03 electron. A positive imbalance makes Vzz more positive, but uneven p orbitals, which aren't counted, often outweigh it.", "Where the asymmetry is near 1, Vzz's sign and axis say little.", "The remaining notes are on the crystal's structure and ground state.", "The crystal's relaxation began in space group Pbca with 28 atoms in the primitive cell, and ended within 0.03 Å of the higher symmetry of space group Cmce."]}, "run_times": {"this_property": ["r²SCAN+U single point with electric field gradients (28 atoms, 147 k-points, spin-polarised): 33 s on 16 vCPUs (AMD EPYC).", "r²SCAN+U single point (28 atoms, 147 k-points, spin-polarised): 41 s on 16 vCPUs (AMD EPYC).", "Together these used 20 vCPU-minutes."]}}